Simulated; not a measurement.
{"formula": "ScTaPd2Sn2", "space_group": "Pmn2_1", "property": "Mössbauer parameters", "of": {"nucleus": "119Sn"}, "method": {"name": "r²SCAN", "program": "dft", "known_error": "In our tests its isomer shifts missed 27 measured ones by 0.12 mm/s on average, and its splittings were typically a quarter off, and too large for tin(II)."}, "notes": ["The parameters are for atoms at rest. Velocities are for the γ ray of 23.87 keV. The splitting has the sign of eQVzz, for the excited level's tabulated quadrupole moment Q of −132 mb (Stone, IAEA, INDC(NDS)-0833, 2021). A site's number counts its element's sites in the structure's order.", "The isomer shift is against CaSnO₃ or SnO₂, from the density at the nucleus by a straight line that is fitted to the measured shifts of 27 sites. How well it ranks similar crystals hasn't been tested.", "Spin–orbit coupling is left out, which can move the gradients at and beside Ta and Sn. In our tests it moved some heavy elements' by next to nothing, and Bi's in Bi₂Se₃ by over half.", "The remaining notes are on the crystal's structure and ground state.", "In an intermetallic compound, boride, carbide or silicide of a transition metal, the gap in r²SCAN can be too wide as well as too narrow."], "values": {"sites": {"Sn1": {"isomer_shift_mm_per_s": 1.56, "quadrupole_splitting_mm_per_s": -0.3, "Vzz_1e21_V_per_m2": 3.32, "asymmetry": 0.69, "Vzz_axis": "towards a neighbouring Pd"}, "Sn2": {"isomer_shift_mm_per_s": 1.51, "quadrupole_splitting_mm_per_s": 0.27, "Vzz_1e21_V_per_m2": -3.09, "asymmetry": 0.52, "Vzz_axis": "towards a neighbouring Pd"}}, "mean_isomer_shift_mm_per_s": 1.54}, "structure": {"cell": {"a": 4.423, "b": 8.884, "c": 6.28}, "sites": [["Sc", "2a", 0, 0.1214, 0], ["Ta", "2a", 0, 0.6263, 0.007], ["Pd", "2a", 0, 0.3852, 0.2633], ["Pd", "2a", 0, 0.8645, 0.2451], ["Sn", "2a", 0, 0.1256, 0.4949], ["Sn", "2a", 0, 0.6267, 0.5126]], "relaxed_in": "r²SCAN", "starting_structure": "a calculated one from the Open Quantum Materials Database"}, "ground_state": {"method": "r²SCAN", "program": "dft", "energy_above_hull_meV_per_atom": 9, "magnetic_order": "none"}, "notes_on_the_results": {"notes": ["By Löwdin's projections, Sn1's valence shell holds 1.40 s and 3.24 p electrons, of which the p orbital along the axis of Vzz holds 1.06 electrons, and the two across it 1.09 each on average; Sn2's valence shell holds 1.38 s and 3.17 p electrons, of which the p orbital along the axis of Vzz holds 1.08 electrons, and the two across it 1.05 each on average. These counts move charge from anions to cations, so they compare only between sites with like neighbours, and to about 0.03 electron. In our tests an imbalance of under 0.2 electron followed the gradient poorly. In a few test crystals an s electron was worth about +3.6 mm/s of shift, and a p electron −0.4."]}, "run_times": {"this_property": ["r²SCAN single point with electric field gradients (12 atoms, 144 k-points): 34 s on 4 vCPUs (AMD EPYC).", "r²SCAN single point (12 atoms, 144 k-points): 38 s on 4 vCPUs (AMD EPYC).", "Together these used 4.8 vCPU-minutes."]}}